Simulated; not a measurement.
{"formula": "TiTaC2", "space_group": "P4/mmm", "property": "vacancy", "of": {"defect": "C vacancy", "site": ["C", "1c", 0.5, 0.5, 0], "charge": 0}, "method": {"name": "r²SCAN supercell, relaxed in a fixed cell", "program": "dft", "known_error": "In 25 pure metals the vacancy's energy was 0.3 eV from the measured one on average and up to 1.1 eV off; no alloy or metallic compound was checked, and of magnetic compounds only two oxides, whose O vacancies were 0.3 and 0.9 eV too high."}, "notes": ["It is in a supercell of 68 atoms that repeats every 9.3 Å.", "In the compound the chemical potential of C is at most its element's, and wherever it is lower, the vacancy costs less by as much.", "An element's sites are numbered in the order in which the structure lists them.", "The values leave out spin–orbit coupling."], "values": {"formation_energy_with_its_atom_put_in_its_element_eV": 0.66, "the_same_with_no_atom_moved_eV": 1.47, "element_as": "graphite (space group P6_3/mmc)", "change_of_net_moment_muB": 0.0}, "structure": {"cell": {"a": 3.115, "c": 4.391}, "sites": [["Ti", "1a", 0, 0, 0], ["Ta", "1d", 0.5, 0.5, 0.5], ["C", "1b", 0, 0, 0.5], ["C", "1c", 0.5, 0.5, 0]], "relaxed_in": "r²SCAN", "starting_structure": "an ordered model of a disordered alloy, made by putting other elements into a structure from the Materials Project or the Crystallography Open Database and relaxing it with the learned potential PET-OMat"}, "ground_state": {"method": "r²SCAN", "program": "dft", "energy_above_hull_meV_per_atom": 0, "magnetic_order": "none"}, "notes_on_the_results": {"notes": ["Of the sites that DFT relaxed, the cheapest is C2.", "Relaxing moves the nearest atoms: 2 Ta by 0.13 Å outwards on average; 4 Ti by 0.12 Å outwards on average.", "A learned potential (PET-OMat) gave DFT its first guesses, and found no other low minimum by pushing the atoms around this vacancy. Also relaxed: C1, 0.16 eV higher (its largest move is Ti's 0.10 Å)."]}, "run_times": {"this_property": ["The learned potential PET-OMat, relaxations of a supercell with a vacancy (67 atoms, 2 defect positions): 40 s on 16 vCPUs (AMD EPYC).", "r²SCAN relaxation in a fixed cell, 3 runs (3×3×3 k-mesh): from 36 s (67 atoms, 4 steps) to 69 s (68 atoms, 4 steps) on 16 vCPUs, summing to 2.4 min.", "r²SCAN single point, 9 runs: from 14 s (4 atoms, 3,570 k-points) to 2.5 min (67 atoms, 210 k-points) on 16 vCPUs (AMD EPYC), summing to 9.5 min.", "r²SCAN single point (4 atoms, 459 k-points): 9 s on 4 vCPUs (AMD EPYC).", "Together these used 3.4 vCPU-hours.", "Its runs, timed or not, include those on the perfect crystal, but not any shared ones behind its element's energy."]}}